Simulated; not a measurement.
{"series": "Capture at the levels of Zn_Al–H_i in α-Al₂O₃", "what_changes": "the charge", "about": "These values are gathered from the members' own records, and the series may have further members that aren't given here. A pair of members is compared in the methods that have both. The methods disagree on it if two put it in opposite orders, each by more than any stated margin, and it's otherwise too close to tell if one is within that margin. Signs are counted likewise. A percentage is null where the mean size is within the margin. Agreement between methods doesn't show that they're right.", "quantities": [{"quantity": "the level above the valence band, in eV", "methods_and_checks": ["DFT, in supercells of 120 to 224 sites, with the screened hybrid HSE06, r²SCAN with 1/ε∞ of exact exchange (DD-r²SCAN), the middle-range hybrid HISS and plain r²SCAN. Each has its own band edges and its own curves, along the line between the two charges' minima. A small v is a vacancy. HSE06's levels passed their lab check, missing 55 measured ones, mostly in Si, Ge and GaN, by 0.13 eV on average (10% of the gap), while HISS's and r²SCAN's failed it. HSE06's differences within a host missed by 0.14 eV, nearly their own mean size, its only three in oxides were about 0.4 eV too shallow, and no gate oxide or silicon nitride was checked."], "members": [{"member": "(+2/+1)", "note": "Its own record has further notes. In Zn_Al–H_i(+2), Zn has left its site. It's outside the gap in r²SCAN.", "HSE06": 0.39, "DD-r²SCAN": 1.5, "HISS": 0.92}, {"member": "(+1/0)", "HSE06": 0.56, "DD-r²SCAN": 1.58, "HISS": 1.05}, {"member": "(-1/-2)", "note": "-1 is never the stable charge. Its own record has further notes.", "HSE06": 5.25, "DD-r²SCAN": 6.38, "HISS": 5.9, "r²SCAN": 4.53}], "agreement": {"margin": 0.03, "all methods": {"on_each_member's_sign": {"agree": 3, "disagree": 0}, "on_each_pair's_order": {"agree": 3, "disagree": 0}}, "DD-r²SCAN against HSE06": {"on_each_member's_sign": {"agree": 3, "disagree": 0}, "on_each_pair's_order": {"agree": 3, "disagree": 0}, "mean_difference": 1.09, "mean_absolute_difference_as_percent_of_the_mean_size": 52.6, "mean_absolute_difference_in_changes_between_members_as_percent_of_their_mean_size": 2.3}, "HISS against HSE06": {"on_each_member's_sign": {"agree": 3, "disagree": 0}, "on_each_pair's_order": {"agree": 3, "disagree": 0}, "mean_difference": 0.557, "mean_absolute_difference_as_percent_of_the_mean_size": 26.9, "mean_absolute_difference_in_changes_between_members_as_percent_of_their_mean_size": 3.3}}}, {"quantity": "the mean of the two charges' relaxation energies, in eV", "methods_and_checks": ["DFT, in supercells of 120 to 224 sites, with the screened hybrid HSE06, r²SCAN with 1/ε∞ of exact exchange (DD-r²SCAN), the middle-range hybrid HISS and plain r²SCAN. Each has its own band edges and its own curves, along the line between the two charges' minima. A small v is a vacancy. These missed their lab check: 20 in HSE06, mostly in GaN, were too large by 0.17 eV on average (53% of their mean), as an offset and not a factor, though changes within a host were good to 28%."], "members": [{"member": "(+2/+1)", "note": "Its own record has further notes. In Zn_Al–H_i(+2), Zn has left its site. HSE06's and HISS's rest on an extended curve.", "HSE06": 1.32, "DD-r²SCAN": 1.71, "HISS": 1.71}, {"member": "(+1/0)", "HSE06": 1.17, "DD-r²SCAN": 1.52, "HISS": 1.5}, {"member": "(-1/-2)", "note": "-1 is never the stable charge. Its own record has further notes.", "HSE06": 2.04, "DD-r²SCAN": 2.25, "HISS": 2.26, "r²SCAN": 1.94}], "agreement": {"margin": 0.03, "all methods": {"on_each_member's_sign": {"agree": 3, "disagree": 0}, "on_each_pair's_order": {"agree": 3, "disagree": 0}}, "DD-r²SCAN against HSE06": {"on_each_member's_sign": {"agree": 3, "disagree": 0}, "on_each_pair's_order": {"agree": 3, "disagree": 0}, "mean_difference": 0.317, "mean_absolute_difference_as_percent_of_the_mean_size": 21.0, "mean_absolute_difference_in_changes_between_members_as_percent_of_their_mean_size": 20.7}, "HISS against HSE06": {"on_each_member's_sign": {"agree": 3, "disagree": 0}, "on_each_pair's_order": {"agree": 3, "disagree": 0}, "mean_difference": 0.313, "mean_absolute_difference_as_percent_of_the_mean_size": 20.8, "mean_absolute_difference_in_changes_between_members_as_percent_of_their_mean_size": 19.5}}}, {"quantity": "the classical barrier to capturing a hole, in eV, where the level is in the gap and the curves give one under 2.5", "methods_and_checks": ["DFT, in supercells of 120 to 224 sites, with the screened hybrid HSE06, r²SCAN with 1/ε∞ of exact exchange (DD-r²SCAN), the middle-range hybrid HISS and plain r²SCAN. Each has its own band edges and its own curves, along the line between the two charges' minima. A small v is a vacancy. These missed their lab check: half of 16 in HSE06 were 0.12 to 2.3 eV where the measured activation energy is under 0.09, so a high one doesn't show that the real capture is slow."], "members": [{"member": "(+2/+1)", "note": "Its own record has further notes. In Zn_Al–H_i(+2), Zn has left its site. DD-r²SCAN's rests on an extended curve.", "DD-r²SCAN": 0.02}, {"member": "(+1/0)", "note": "DD-r²SCAN's and HISS's rest on an extended curve.", "HSE06": 0.05, "DD-r²SCAN": 0.0, "HISS": 0.03}, {"member": "(-1/-2)", "note": "-1 is never the stable charge. Its own record has further notes."}]}]}